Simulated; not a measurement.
{"formula": "Ti3TaGa2C2", "space_group": "P3m1", "property": "orbital make-up of the electronic states", "method": {"name": "r²SCAN, with Löwdin's projections of the states", "program": "our DFT code", "known_error": "In our tests on 61 crystals, our DFT code and VASP agreed within 0.05 eV on a centre and 1 point on a share nine times in ten, but another choice of orbitals often changes a share by 10 to 60% of itself, and typically moves a centre by 0.1 eV, or by 0.3 for an early metal's d and 0.7 for a metal's p."}, "notes": ["Our DFT code projects the states on free atoms' orbitals, made orthogonal by Löwdin's method, and our own script averages over energy, so counts and shares are approximate.", "A shell's centre is the mean energy of the middle 80% of its filled states, over all its element's atoms, and its marks are the means around their 10% and 90% points. Its count includes its share of the bonds, so a formally empty shell has one too.", "Energies are from the Fermi level, and states are counted down to −17 eV. A shell may have gaps between its marks, so its centre is a mean and needn't be a level. Weight in a distant band can pull a mark far out, and the centre too.", "Densities of states are of both spins, and are converged to about 5%, except beside narrow peaks and in dips. Those at the Fermi level are averaged over about 0.1 eV, so beside a steep edge they take in its tail.", "The rest of the states lies in shells that aren't named, such as most elements' outer s, or in no orbital, as between the atoms. Most metals' empty p shells aren't projected on, so their neighbours' counts and shares take in part of that weight.", "These states are calculated without spin–orbit coupling, which would split Ta 5d."], "structure": {"cell": {"a": 3.07, "c": 13.438}, "sites": [["Ti", "1a", 0, 0, 0], ["Ti", "1a", 0, 0, 0.3256], ["Ti", "1b", "1/3", "2/3", 0.4962], ["Ta", "1b", "1/3", "2/3", 0.8216], ["Ga", "1a", 0, 0, 0.6569], ["Ga", "1b", "1/3", "2/3", 0.1631], ["C", "1c", "2/3", "1/3", 0.4107], ["C", "1c", "2/3", "1/3", 0.9158]], "relaxed_in": "r²SCAN", "starting_structure": "a calculated one from the Open Quantum Materials Database"}, "values": {"filled_shells": {"Ti 3d": {"electrons_per_atom": 2.8, "centre_eV": -2.35, "lower_mark_eV": -6.5, "upper_mark_eV": -0.4}, "Ta 5d": {"electrons_per_atom": 3.9, "centre_eV": -3.19, "lower_mark_eV": null, "upper_mark_eV": -0.7}, "Ga 4s": {"electrons_per_atom": 1.2, "centre_eV": -6.01, "lower_mark_eV": -8.7, "upper_mark_eV": -2.6}, "Ga 4p": {"electrons_per_atom": 2.3, "centre_eV": -2.68, "lower_mark_eV": null, "upper_mark_eV": -0.9}, "C 2p": {"electrons_per_atom": 3.3, "centre_eV": -3.8, "lower_mark_eV": -5.5, "upper_mark_eV": -2.3}}, "states_at_the_fermi_level_per_eV_per_atom": 0.37, "mean_states_per_eV_per_atom_in_ranges_from_the_fermi_level": {"−1.5 to 0 eV": 0.52, "−0.3 to 0 eV": 0.42, "0 to 0.3 eV": 0.26, "0 to 1.5 eV": 0.41}, "shares_at_the_fermi_level_percent": {"Ti 3d": 63, "Ta 5d": 22, "Ga 4p": 9, "C 2p": 2, "Ga 4s": 1, "the rest": 4}, "states_at_the_fermi_level_per_eV_per_atom_of_its_element": {"Ti 3d": 0.62, "Ta 5d": 0.64, "Ga 4s": 0.017, "Ga 4p": 0.13, "C 2p": 0.028}}, "ground_state": {"method": "r²SCAN", "program": "our DFT code", "energy_above_hull_meV_per_atom": 8, "magnetic_order": "none"}, "notes_on_the_results": {"notes": ["Part of Ta 5d lies far down, among the s bands, which pull its lower mark down to −8.1 eV, so that isn't given as a value.", "Part of Ga 4p lies far down, among the s bands, which pull its lower mark down to −7.2 eV, so that isn't given as a value.", "Within 1.5 eV of the Fermi level the density of states, per eV and atom and averaged over about 0.1 eV, is highest (0.80) at −1.25 eV. It stays above half of that from −2.28 to −0.48 eV, which reaches beyond those 1.5 eV. Within 1.5 eV of the Fermi level it is lowest (0.22) at +0.25 eV.", "The remaining notes are on the crystal's structure and ground state.", "The crystal lies 8 meV per atom above another structure of this formula, one from our own calculations in space group Pmc2_1."]}, "run_times": {"this_property": ["Our DFT code, r²SCAN single point with density of states (8 atoms, 507 k-points, 3,125-point k-mesh for the density of states): 22 s on 16 vCPUs (AMD EPYC)."]}}